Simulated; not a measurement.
{"formula": "PdAu14As", "space_group": "Amm2", "property": "plasma frequency and Fermi velocity", "method": {"name": "r²SCAN", "program": "The DFT code and BoltzTraP2 26.3.1", "known_error": "In our tests on 28 metals, its plasma frequencies missed the measured ones by 13% in the median and were mostly too high, most of all in the magnets Fe and FeSn, at 1.7 and 2.6 times the measured."}, "notes": ["BoltzTraP2 interpolated the bands from 2349 irreducible k-points. The sums over the Fermi surface are at 300 K, without spin–orbit coupling. The plasma frequency is Drude's, unscreened. All electrons are taken to have one mean free path λ, which isn't calculated. Correlations that make electrons heavier are left out."], "values": {"plasma_frequency_eV": 4.54, "rms_fermi_velocity_1e5_m_per_s": 6.4, "resistivity_times_mean_free_path_1e-16_ohm_m2": 16.6, "lowest_plasma_frequency_eV": 4.45, "highest_plasma_frequency_eV": 4.64, "resistivity_times_mean_free_path_along_best_axis_1e-16_ohm_m2": 15.5, "resistivity_times_mean_free_path_along_worst_axis_1e-16_ohm_m2": 17.9}, "structure": {"cell": {"a": 9.607, "b": 5.719, "c": 10.162}, "sites": [["Pd", "2a", 0, 0, 0], ["Au", "2b", 0.5, 0, 0.1686], ["Au", "2b", 0.5, 0, 0.6698], ["Au", "4c", 0.2453, 0, 0.8358], ["Au", "4c", 0.2505, 0, 0.3346], ["Au", "4d", 0, 0.248, 0.2503], ["Au", "4e", 0.5, 0.2498, 0.919], ["Au", "8f", 0.2482, 0.249, 0.0845], ["As", "2a", 0, 0, 0.5024]], "relaxed_in": "r²SCAN", "starting_structure": "a calculated one from the Alexandria database"}, "ground_state": {"method": "r²SCAN", "program": "dft", "energy_above_hull_meV_per_atom": 74, "magnetic_order": "none"}, "notes_on_the_results": {"notes": ["The plasma frequency is 4.64 eV along a, 4.53 along c and 4.45 along b, with a root mean square of 4.54. On their own k-mesh, these sums have 0.34 states per eV and atom at the Fermi level.", "The resistivity times λ is 15.5 × 10⁻¹⁶ Ω m² along a, 16.6 along c and 17.9 along b, with a harmonic mean of 16.6."]}, "run_times": {"this_property": ["r²SCAN single point with band energies, 13 runs (16 atoms, 180 k-points): from 42 s (bands at 63 k-points) to 2.7 min (bands at 320 k-points) on 16 vCPUs (Intel Xeon), summing to 25 min.", "BoltzTraP2, band interpolation and Boltzmann transport, 5 runs (16 atoms, 5 bands): from 6 s (63 irreducible k-points) to 46 s (2,349 irreducible k-points) on 4 vCPUs (AMD EPYC), summing to 80 s.", "Together these used 6.9 vCPU-hours."]}}